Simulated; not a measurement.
{"defect": "C in place of Si (an antisite)", "place": "5.9 Å into the 4H-SiC from interface 1, the Si face, (0001), of 4H-SiC under Al₂O₃", "stack": "Al₂O₃ on 4H-SiC(0001)", "series": ["C on the Si site of 4H-SiC in a stack of Al₂O₃ on 4H-SiC(0001), by its depth at interface 1, the Si face, (0001), of 4H-SiC under Al₂O₃"], "model": "The clean cell has 285 atoms and is 11.1 × 11.1 Å in the plane. It repeats 12 Å of 4H-SiC and 12 Å of amorphous Al₂O₃, with no vacuum. The cell is a periodic stack of 12 Å of 4H-SiC(0001), at its own r²SCAN lattice in the plane, and 12 Å of amorphous Al₂O₃, of about 3.1 g/cm³. The channel's two faces have 13 Si–O, 7 C–Al, 6 C–O, 2 C–H and 2 Si–H bonds. The film has just enough oxygen to close every shell. The learned potentials NEP89 and PET-MAD melted the film and cooled it over about 90 ps, with restraints that kept the faces' chosen bonds, the layers and a small dipole, and kept it from crystallising. It was chosen from several such quenches for a clean gap and a weak field in the channel, in r²SCAN. r²SCAN made and undid 12 defects in it, to let it settle, and relaxed its atoms and its period. A real interface has many local structures, and this is only one model. The disorder of so small a cell leaves a built-in field of about 0.9 V/nm in the film, in HSE06, which shifts its levels with depth.", "method": "Plane-wave PAW DFT in our DFT code, with waves that fade out about a cutoff of 510 eV and end at 561, the one k-point (¼, ¼, ¼) and 0.01 eV of Gaussian smearing. The meta-GGA r²SCAN and the screened hybrid HSE06 each relaxed all the atoms, at a fixed lattice. The learned potential PET-MAD, which knows no charge, relaxed 50 starts near this site and proposed 12 forms. Rough neutral single points, and then the relaxed states' orbitals, suggested which charges could be stable with the Fermi level between about -0.3 and 3.4 eV on HSE06's scale below. No charge past ±4 was tried, nor past ±2 in a cell that differs from the clean one only by an O atom or an added H. r²SCAN relaxed the likeliest forms, and some that were built by rule, with the charge +2, +1, 0, −1 or −2. In each charge that it held, it also relaxed any new form among the lowest two that another learned potential found from those forms and 32 or more distortions. That search had two rounds, whose starts and forms are counted together, repeats included. The second had more and other distortions, and handed up to twice as many forms to r²SCAN. HSE06 relaxed the lowest of them and further starts, with the charge +1, 0 or −1. Each charge's lowest state was then solved again, in every functional, with a free spin and a search for lower electronic states. A charge counts only if it stays at the defect. Its periodic images are removed by this study's own solution of Komsa and Pasquarello's model, with a Gaussian charge and a fitted dipole between layers of calculated permittivity, lined up at the far atoms. As a check, HSE06 relaxed each state again in a cell of twice the area, without that search. A layer's band edges are calculated apart, in the same functional on a k-mesh, and lined up by the potential at its inner atoms. They are the bulk material's, and lack a thin layer's confinement, though a monolayer's are those of the lone sheet. A crystal's have r²SCAN's shift from spin–orbit coupling, which nothing else has, and a glass's lie in the tails of its bands. No energy has vibrations or temperature.", "known_errors": "Against 10 measured levels of dangling bonds at Si and SiC under SiO₂, HSE06 was 0.58 eV off on average (28% of the gap). That failed our check, as it did no better between like cases than predicting no change. On Si its +1/0 levels were on average 0.31 eV too low (28%), and its 0/−1 levels 0.13 eV too high (12%). On SiC those of a C adatom over a second-layer C, which may not be the measured centre, were 2.01 eV too high (62%). On the hollow site, which was tried afterwards, its +1/0 level was 0.43 eV too low (13%), and its 0/−1 level 0.92 eV too high (28%). Against 46 measured levels of main-group defects in bulk crystals, placed in the middle of such stacks' channels, HSE06 gave a value for 43, and was 0.13 eV off on average (7% of the gap). That missed our marks, but beat predicting no change between like cases. Against 24 measured levels of transition metals placed likewise, HSE06 was 0.18 eV off on average (13% of the gap). That passed our check. Against 9 measured levels in insulators, which are less surely assigned, HSE06 gave a value for 7, and was 0.54 eV off on average (8% of the insulator's calculated gap), mostly too low. That missed our marks, but beat predicting no change between like cases. Against 36 measured valence offsets at insulators, HSE06 was 0.73 eV off on average (36% of their size), mostly too low. That missed our marks, but beat predicting no change between like cases. HSE06's isotropic hyperfine couplings were a median of 22% from 9 measured ones. That missed our marks, but beat predicting no change between like cases. This stack's HSE06 barrier for holes from 4H-SiC into amorphous Al₂O₃, at its (0001) face, is 0.25 eV (14%) under one laboratory's measurement. This stack's HSE06 barrier for electrons from 4H-SiC into amorphous Al₂O₃, at its (0001) face, is 0.89 eV (57%) under one laboratory's measurement. A 4×4 k-mesh moved r²SCAN's formation energies of seven defects by up to 0.03 eV (about 1%) in a stack on Si that is 12 Å wide, and a Si vacancy's by 0.18 eV (about 5%) in one of 11 Å. The search for forms had one round unless the method says two, and it can miss a lower one, above all in a glass. After one round, a harder search put some charge over 0.1 eV lower in r²SCAN in 18 of 70 random defects, by 0.55 eV on average (19% of those formation energies) and up to 1.3. After two, a third round did so in 8 of 50 others, by 0.47 eV on average (23% of those formation energies) and up to 1.0. A state with fewer than two unpaired electrons had our DFT code's light search for lower electronic states, and its standard one lowered none of 180 such states. In 139 defects, VASP's r²SCAN levels on the same structures differed by 0.02 eV on average (0.8% of the first layer's HSE06 gap).", "notes": ["None of the other charges that were tried gave HSE06 a deep level in that range. This cell can't show a shallow level."], "conventions": "Edges, levels and orbitals count from each functional's own valence edge of 4H-SiC, where that layer comes nearest to the defect. A formation energy has the Fermi level there, and exchanges atoms with graphite and Si. A solid element has its r²SCAN structure, a dense k-mesh, and no spin unless it's Cr, Mn, Fe, Co or Ni. Atoms keep their numbers in the clean stack. The near atoms' places count from the defect's centre, with z across the layers. Each is at its periodic image nearest that, so a bond may cross the cell's edge. An IAO charge is an atom's charge in our DFT code's intrinsic atomic orbitals.", "the_site_in_the_clean_stack_in_HSE06": {"atoms": [{"atom": "Si81", "bonds_angstrom": ["C 1.878", "C 1.884", "C 1.885", "C 1.887"], "bond_angles_degrees": [108.7, 109.3, 109.4, 109.7, 109.8, 109.9], "iao_charge": 1.07}]}, "band_edges_eV": {"HSE06": {"4H-SiC": {"valence": 0.0, "conduction": 3.13}, "amorphous Al₂O₃": {"valence": -1.49, "conduction": 3.94}}, "HISS": {"4H-SiC": {"valence": 0.0, "conduction": 3.67}, "amorphous Al₂O₃": {"valence": -1.81, "conduction": 4.69}}, "TASK": {"4H-SiC": {"valence": 0.0, "conduction": 2.96}, "amorphous Al₂O₃": {"valence": -1.26, "conduction": 4.86}}, "r²SCAN": {"4H-SiC": {"valence": 0.0, "conduction": 2.6}, "amorphous Al₂O₃": {"valence": -1.1, "conduction": 3.28}}, "G₀W₀ from HSE06, in the bulk crystal, on HSE06's scale, with no like correction to the defect's levels": {"known_error": "G₀W₀'s edges aren't shown to be better than the hybrids'. It has no vertex terms or vibrations, its gap of Si is 1.41 eV, or 26% over the 1.12 measured at room temperature, and a start from r²SCAN made seven crystals' gaps 6 to 15% narrower.", "4H-SiC": {"valence": -0.68, "conduction": 3.01}}}, "lowest held charges as the Fermi level rises through the gap of 4H-SiC": {"HSE06": ["0"], "HISS": ["0"], "TASK": ["0"], "r²SCAN": ["0"]}, "U = E(q+1) + E(q−1) − 2E(q), in eV, by q": {"0": {"r²SCAN": 3.97}}, "charge_states": [{"charge": "0", "formation_energy_eV": {"HSE06": 3.8, "HISS": 4.17, "r²SCAN": 3.84}, "in_HSE06": {"net_spin_moment_mu_B": 0, "atoms": [{"atom": "C286", "bonds_angstrom": {"C70": 1.652, "C96": 1.66, "C74": 1.663, "C67": 1.668}, "bond_angles_degrees": [109.1, 109.2, 109.3, 109.4, 109.8, 110.0], "iao_charge": 0.1}], "new_bonds_angstrom": {"C67–C286": 1.67, "C70–C286": 1.65, "C74–C286": 1.66, "C96–C286": 1.66}, "largest_move_of_a_host_atom_angstrom": {"within 5 Å": 0.23, "beyond": 0.05}, "included_correction_for_periodic_images_eV": 0.0, "near_atoms_angstrom": {"C286": [0.0, 0.0, 0.0], "C70": [-1.5, -0.43, -0.55], "C96": [0.0, 0.0, 1.66], "C74": [1.13, -1.08, -0.56], "C67": [0.38, 1.52, -0.57], "Si55": [-1.65, -0.47, -2.46], "Si114": [1.67, 0.49, 2.46], "Si110": [-1.26, 1.23, 2.45], "Si90": [2.93, -0.7, 0.01], "Si87": [0.82, -2.9, 0.01], "Si85": [2.1, 2.18, 0.02], "Si77": [-2.93, 0.74, 0.01], "Si84": [-2.09, -2.19, 0.01], "Si82": [-0.84, 2.91, 0.01], "Si117": [-0.43, -1.7, 2.48], "Si59": [1.25, -1.2, -2.5], "Si52": [0.42, 1.68, -2.51]}}, "change of HSE06's formation energy in a cell of twice the area, eV": -0.01}], "to_add_to_HSE06's_formation_energies_eV": {"with Si from 4H-SiC that is in equilibrium with the element C": -0.55, "with C from 4H-SiC that is in equilibrium with the element Si": 0.55}, "HSE06's levels beyond that range, without the electronic search, eV": {"+1/0": -0.43, "0/−1": 3.94}, "charges_tried_and_not_held": {"r²SCAN": {"+2": "a hole lay in the stack's own filled states, wholly or in part"}}, "agreement_of_the_functionals": {"formation_energies_of_one_sign": "1 of 1"}, "run_times": ["r²SCAN relaxation in our DFT code, 26 runs (285 atoms): 49 to 819 s each on 16 vCPUs (AMD EPYC, AMD EPYC 9755, Intel Xeon).", "search of the defect's forms with the learned potential PET-MAD, 2 runs (285 atoms): 369 to 393 s each on 16 vCPUs (AMD EPYC, Intel Xeon).", "r²SCAN single point with a search for lower states in our DFT code, 4 runs (285 atoms): 80 to 310 s each on 16 vCPUs (AMD EPYC, AMD EPYC 9755, Intel Xeon).", "r²SCAN rough single points on the proposed forms in our DFT code, 4 runs (285 atoms): 48 to 244 s each on 16 vCPUs (AMD EPYC, Intel Xeon).", "relaxations with a learned potential, and not DFT, 6 runs (285 atoms): 6 to 22 s each on one shared H100.", "HSE06 relaxation in our DFT code, 4 runs (285 atoms): 221 to 1,348 s each on 16 vCPUs (AMD EPYC, AMD EPYC 9755, Intel Xeon, Intel Xeon 6975P-C).", "HSE06 single point with a search for lower states in our DFT code (285 atoms): 33 s on one H200.", "HSE06 single point with a search for lower states in our DFT code (285 atoms): 510 s on 32 vCPUs (AMD EPYC).", "HISS single point with a search for lower states in our DFT code (285 atoms): 729 s on 32 vCPUs (AMD EPYC 9755).", "HISS single point with a search for lower states in our DFT code (285 atoms): 75 s on one H200.", "TASK single point with a search for lower states in our DFT code, 2 runs (285 atoms): 85 to 177 s each on 16 vCPUs (AMD EPYC, AMD EPYC 9755).", "HSE06 relaxation in our DFT code (570 atoms): 29 s on one H100.", "HSE06 relaxation in our DFT code (570 atoms): 944 s on 32 vCPUs (AMD EPYC 9755)."]}